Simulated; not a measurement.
{"formula": "Zn2P2S6", "space_group": "P-1", "property": "Bader charges", "method": {"name": "r²SCAN+rVV10, with Bader's analysis of the density", "program": "our DFT code", "known_error": "In our tests on over 100 crystals, our DFT code's and VASP's mean charges of an element differed by 0.01 e in the median, and by about 0.3 e at most, in perchlorates, where our DFT code's match a calculation with all the electrons."}, "notes": ["Sites are numbered by element in the order of the structure's list, and are given only where an element's atoms differ by 0.05 e or more.", "A Bader charge is not an oxidation state: in a salt it's usually smaller, and in an alloy it also counts how the atoms share the space.", "Our own script averages the atoms' charges, and gives any maximum of the density on a bond between two like atoms of a non-metal or metalloid to those atoms.", "The remaining notes are on the crystal's structure and ground state.", "The gap in r²SCAN+rVV10 is typically 20 to 30% too narrow, by our tests."], "structure": {"cell": {"a": 5.964, "b": 6.075, "c": 7.211, "alpha": 99.45, "beta": 104.28, "gamma": 118.54}, "sites": [["Zn", "2i", 0.1631, 0.2561, 0.3784], ["P", "2i", 0.4621, 0.9334, 0.3346], ["S", "2i", 0.0854, 0.854, 0.19], ["S", "2i", 0.2476, 0.7691, 0.7253], ["S", "2i", 0.5046, 0.3922, 0.7094]], "relaxed_in": "r²SCAN+rVV10", "starting_structure": "a calculated one from the Alexandria database"}, "values": {"mean_charges_e": {"Zn": 0.97, "P": 1.35, "S": -0.77}, "charges_of_unlike_sites_e": {"S1": -0.8, "S2": -0.78, "S3": -0.74}, "mean_basin_volumes_Å3": {"Zn": 12.8, "P": 10.9, "S": 27.1}}, "ground_state": {"method": "r²SCAN+rVV10", "program": "our DFT code", "energy_above_hull_meV_per_atom": 1, "magnetic_order": "none"}, "run_times": {"this_property": ["Our DFT code, r²SCAN+rVV10 single point with Bader charges (10 atoms, 210 k-points): 11 s on 16 vCPUs (AMD EPYC)."]}}